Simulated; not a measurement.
{"formula": "Y2IrPtSi4", "space_group": "Amm2", "property": "surface energy and work function", "of": {"face": "(0 0 1)", "terminations": ["half a plane of Y, with Pt at 1.15 Å beneath it as cut", "half a plane of Y, with Si at 1.20 Å beneath it as cut"]}, "method": {"name": "r²SCAN on a slab", "program": "dft", "known_error": "In our r²SCAN tests, work functions were 0.2 eV too low on average and up to 0.7 (37 faces of 16 crystals), and five elements' mean surface energies within 21% of measurement; compounds' are untested."}, "notes": ["The surface stress is rough: in our test on one face of a metal, it went from 0.8 to 1.9 N/m with the mesh and the thickness.", "The cut leaves half of one plane on each side, and a face that ends in a whole plane can have very different values.", "The cut breaks 29.1 Y–Si (3.17 to 3.22 Å), 11.6 Y–Pt (3.15 Å) and 5.8 Pt–Si (2.35 Å) bonds per nm², for the two new faces together.", "The slab's two sides differ, so its energy and stress are their means, and any pair of numbers is in the order of the terminations.", "The slab is bare and stoichiometric. A learned potential (PET-OMat) chose its cut and starting positions, from which r²SCAN relaxed it, with its middle held. A reconstruction may have been missed, and no other thickness was tried.", "The values leave out spin–orbit coupling."], "values": {"mean_surface_energy_J_per_m2": 1.74, "work_function_eV": [2.95, 3.12], "mean_tensile_surface_stress_averaged_over_directions_N_per_m": 1.5, "outer_atoms_move_out_from_slab_middle_A": [{"Y": -0.33}, {"Y": -0.37}]}, "structure": {"cell": {"a": 4.166, "b": 4.131, "c": 16.723}, "sites": [["Y", "2a", 0, 0, 0], ["Y", "2b", 0.5, 0, 0.2094], ["Ir", "2a", 0, 0, 0.7833], ["Pt", "2b", 0.5, 0, 0.4311], ["Si", "2a", 0, 0, 0.355], ["Si", "2a", 0, 0, 0.6435], ["Si", "2b", 0.5, 0, 0.5719], ["Si", "2b", 0.5, 0, 0.8534]], "relaxed_in": "r²SCAN", "starting_structure": "a calculated one from the Open Quantum Materials Database", "slab": {"atoms": 32, "thickness_A": 16.7, "surface_cell": {"a": 4.13, "b": 8.33, "gamma": 90.0}}}, "ground_state": {"method": "r²SCAN", "program": "dft", "energy_above_hull_meV_per_atom": 22, "magnetic_order": "none"}, "notes_on_the_results": {"notes": ["Another cut of this face gives 1.86 J/m², as the mean of its two sides."]}, "run_times": {"this_property": ["The learned potential PET-OMat, first guess at the structure, which DFT may not use (8 atoms): 12 s on 4 vCPUs (Intel Xeon).", "The learned potential PET-OMat, screening and relaxations of candidate slabs, 4 runs (at most 112 atoms): from 27 s (1 face) to 2.3 min (14 faces) on 16 vCPUs, summing to 3.9 min.", "r²SCAN relaxation in a fixed cell, 5 runs (cell with vacuum): from 15 s (16 atoms, 81 k-points, 5 steps) to 64 s (48 atoms, 27 k-points, 6 steps) on 16 vCPUs, summing to 3.7 min.", "r²SCAN single point, 10 runs: from 13 s (8 atoms, 1,456 k-points) to 85 s (48 atoms, 52 k-points, cell with vacuum) on 16 vCPUs, summing to 6.2 min.", "Together these used 3.7 vCPU-hours.", "These runs were for 5 cuts of its faces together."]}}